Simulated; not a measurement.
{"formula": "C12H9EuN2O8", "space_group": "Cc", "property": "refractive index and optical absorption", "method": {"name": "r²SCAN+rVV10 by independent particles, moved to HSE06's gap, without excitons, local fields, phonons or spin–orbit coupling", "program": "dft", "known_error": "Our tests don't cover a spectrum that fails its checks."}, "notes": ["Coordinates of k are in the reciprocal axes of the conventional cell.", "The remaining notes are on the crystal's structure and ground state.", "r²SCAN puts Eu's filled 4f levels too high, which narrows the gap of a compound of divalent Eu or closes it, and its volume can be 5% too small. It also binds trivalent Eu too weakly, by about 0.6 eV for each Eu atom beyond its usual error, in our test against measurement.", "Beside the open 4f shell of trivalent Ce, Eu or Yb, the gap in r²SCAN+rVV10 usually opens at the 4f levels, and was 4 to 8 times too narrow in our tests on five oxides.", "r²SCAN+rVV10 can choose the wrong magnetic order, or give one to a crystal that really has none."], "caution": "Some of these results are doubtful; see the notes after them.", "values": {"refractive_index_at_589_nm": null, "onset_of_direct_absorption_at_1_per_μm_eV": null}, "structure": {"cell": {"a": 17.753, "b": 10.293, "c": 7.255, "beta": 97.44}, "sites": [["N", "4a", 0, 0.0881, 0], ["N", "4a", 0.0279, 0.3178, 0.8656], ["H", "4a", 0.1154, 0.2161, 0.4103], ["H", "4a", 0.1102, 0.41, 0.2327], ["H", "4a", 0.2037, 0.0915, 0.8848], ["H", "4a", 0.2267, 0.4495, 0.8055], ["H", "4a", 0.2379, 0.1386, 0.3291], ["H", "4a", 0.2583, 0.2221, 0.1619], ["H", "4a", 0.2829, 0.1972, 0.7504], ["H", "4a", 0.3374, 0.0799, 0.7346], ["H", "4a", 0.4869, 0.2637, 0.0197], ["Eu", "4a", 0.3942, 0.2406, 0.4573], ["C", "4a", 0.0123, 0.1429, 0.4988], ["C", "4a", 0.0364, 0.4401, 0.8107], ["C", "4a", 0.0685, 0.1031, 0.9428], ["C", "4a", 0.0824, 0.1316, 0.439], ["C", "4a", 0.0879, 0.2384, 0.8972], ["C", "4a", 0.1068, 0.4913, 0.7827], ["C", "4a", 0.1128, 0.0086, 0.4129], ["C", "4a", 0.1628, 0.2858, 0.8826], ["C", "4a", 0.1702, 0.4143, 0.8209], ["C", "4a", 0.3993, 0.4658, 0.1097], ["C", "4a", 0.4662, 0.0192, 0.7775], ["C", "4a", 0.4733, 0.4701, 0.0321], ["O", "4a", 0.1796, 0.0022, 0.3514], ["O", "4a", 0.2237, 0.2149, 0.9262], ["O", "4a", 0.2675, 0.2137, 0.2976], ["O", "4a", 0.3097, 0.1497, 0.6618], ["O", "4a", 0.3609, 0.4307, 0.6064], ["O", "4a", 0.3807, 0.3604, 0.1782], ["O", "4a", 0.4049, 0.0313, 0.3199], ["O", "4a", 0.4701, 0.1303, 0.7089]], "relaxed_in": "r²SCAN+rVV10", "starting_structure": "a measured one from the Crystallography Open Database"}, "ground_state": {"method": "r²SCAN+rVV10", "program": "dft", "energy_above_hull_meV_per_atom": 171, "magnetic_order": "ferromagnetic", "kind_of_order_is_decided_in_this_method": false}, "notes_on_the_results": {"notes": ["The unshifted direct gap is under 0.15 eV. The dipoles grow as one over that gap, and a shift doesn't shrink them, so the absorption near the edge can be far too high. So none of the figures in these notes is given as a value.", "Optical spectrum by independent particles, in the DFT code with r²SCAN+rVV10, without excitons, local fields, phonons or spin–orbit coupling. Every transition is moved up by 1.77 eV, which makes the least direct gap 1.87 eV, as in HSE06. The band gap in HSE06 is 1.84 eV, and without phonons nothing is absorbed between the two.", "The transition across r²SCAN+rVV10's least direct gap, at a point near k = (0.5, 0.38, 0.02), is forbidden or nearly so: its Kane energy 2|p|²/m is under 0.01 eV. The first one at that point whose mean Kane energy is 1 eV or more lies 2.42 eV higher. But absorption is strong just above that gap, from transitions at other k-points, so this one doesn't describe the edge, which is given no Kane energy.", "Averaged over polarisations, absorption reaches 1 per μm (10⁴ cm⁻¹) at 1.87 eV, which is 0.02 eV above the band gap of 1.84 eV, and 10 per μm at 1.87 eV. At 589 nm (2.10 eV) it is 2.9 per μm.", "Up to 9 eV, the mean ε₂, smoothed by 0.1 eV, has 6 peaks, of which the lowest in energy and the most prominent are 0.37 at 3.1 eV, 3.9 at 4.5 eV, 2.9 at 5.2 eV and 3.3 at 6.1 eV.", "With the ions held, the mean permittivity is 3.53 in the static limit, for a long-wave index of 1.88 and a birefringence of 0.425. At 589 nm the mean refractive index is 1.42 (1.01 at 36° from c, 1.39 along b and 1.78 at 28° from a), with a birefringence of 0.767. That photon's energy lies above the direct gap, so the index there is the real part of a complex one, and can change fast with the wavelength. The mean index doesn't rise from 656 nm to 486, where it is 1.87 and 1.83, so it has no Abbe number.", "Sunlight (AM1.5G) offers 18.5 mA/cm² above the band gap of 1.84 eV, of which a film 500 nm thick on a mirror, with no reflection at its front, absorbs 11.4. With only the radiative loss of a perfect absorber with that gap, the film's efficiency would be 16.1%.", "The shift exceeds the gap that it corrects, so the strength of the absorption near the edge is uncertain. In a magnet one shift for all transitions is crude, and those within an ion's own shell, which colour many such crystals, are missing. Local fields would lower the index and the absorption most for light polarised perpendicular to its layers. r²SCAN+rVV10 misplaces the f levels of Eu, so the transitions from or to them are unreliable.", "The remaining notes are on the crystal's structure and ground state.", "Its Eu has a moment of about 6 μB, which marks it as trivalent, or nearly so. The real trivalent ion has no moment in its ground state, since its orbital moment, which is left out here, cancels its spin. r²SCAN+rVV10 also puts its one empty majority-spin 4f level at or just above the Fermi level, which closes any real gap or makes it far too narrow.", "The magnetic order is undecided, since the lowest states are too close to rank with confidence."]}, "run_times": {"this_property": ["HSE06 single point with band energies (64 atoms, 12 k-points, bands at 5 k-points, spin-polarised): 2.1 min on 32 vCPUs (AMD EPYC).", "r²SCAN+rVV10 single point with independent-particle optics (64 atoms, 240 k-points, 319 bands, k·p interpolation between the k-points, spin-polarised): 15 min on 16 vCPUs (AMD EPYC).", "r²SCAN+rVV10 single point with independent-particle optics (64 atoms, 240 k-points, 1 k-point for the optics, 95 empty bands, spin-polarised): 21 min on 16 vCPUs (AMD EPYC).", "Together these used 11 vCPU-hours."]}}